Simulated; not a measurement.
{"formula": "Ba6Ni7F26", "space_group": "Immm", "property": "orbital make-up of the electronic states", "method": {"name": "r²SCAN+U (U = 2.4 eV on Ni), with Löwdin's projections of the states", "program": "our DFT code", "known_error": "In our tests on eleven compounds of Cr to Ni, VASP's U, which acts on other orbitals than our DFT code's, gave the d states 1 to 9 points more of the valence edge, in one made the lowest empty state another band's, and moved the d states' centre up by up to 0.4 eV and the anion's p down by up to 0.6 in the five where those were compared, while another choice of orbitals often changes a share by 10 to 60% of itself."}, "notes": ["Our DFT code projects the states on free atoms' orbitals, made orthogonal by Löwdin's method, and our own script averages over energy, so counts and shares are approximate.", "A shell's centre is the mean energy of the middle 80% of its filled states, over all its element's atoms, and its marks are the means around their 10% and 90% points. Its count includes its share of the bonds, so a formally empty shell has one too.", "What a shell has below the lowest energy that is counted, as in the 2s bands of N, O and F, is left out, so its count can be short.", "Energies are from the valence-band top, and states are counted down to −12 eV, or −17 for Ba 5p. A shell may have gaps between its marks, so its centre is a mean and needn't be a level. Weight in a distant band can pull a mark far out, and the centre too.", "The U lowers the filled states of the shell that it acts on and raises the empty ones, so these figures depend on its size.", "The shares of the highest filled and the lowest empty state are means over any states that are degenerate with them. Those within 0.3 eV can differ, since a flatter band nearby can outweigh that state.", "The rest of the states lies in shells that aren't named, such as most elements' outer s, or in no orbital, as between the atoms. Most metals' empty p shells aren't projected on, so their neighbours' counts and shares take in part of that weight.", "The empty d shell of Ba is projected on for the shares, and not for the counts.", "The d shell of Ba is wide enough to take in part of the neighbours' states, so its weight in the filled states can be too high.", "These states are calculated without spin–orbit coupling, which would split Ba 5p.", "The remaining notes are on the crystal's structure and ground state.", "In our tests on five chlorides and bromides, the gap in r²SCAN with a U was up to 1.5 eV too narrow. We have tested no fluoride, whose gap may be several eV too narrow.", "r²SCAN+U can choose the wrong magnetic order, or give one to a crystal that really has none."], "values": {"filled_shells": {"Ba 5p": {"electrons_per_atom": 5.9, "centre_eV": -9.92, "lower_mark_eV": -10.1, "upper_mark_eV": -8.8}, "Ni 3d": {"electrons_per_atom": 8.1, "centre_eV": -1.81, "lower_mark_eV": -4.8, "upper_mark_eV": -0.3}, "F 2p": {"electrons_per_atom": 5.8, "centre_eV": -2.91, "lower_mark_eV": -4.8, "upper_mark_eV": -1.2}}, "shares_within_0.3_eV_of_the_valence_band_top_percent": {"Ni 3d": 62, "F 2p": 37, "the rest": 1}, "shares_within_0.3_eV_of_the_conduction_band_bottom_percent": {"Ni 3d": 87, "F 2p": 8, "Ba 5d": 1, "the rest": 4}, "shares_of_the_highest_filled_state_percent": {"F 2p": 56, "Ni 3d": 42, "the rest": 1}, "shares_of_the_lowest_empty_state_percent": {"Ni 3d": 88, "F 2p": 7, "Ba 5d": 1, "the rest": 4}, "other_spins_edge_below_the_valence_band_top_eV": 0.15, "other_spins_edge_above_the_conduction_band_bottom_eV": 0.16, "top_and_bottom_have_opposite_spins": false}, "structure": {"cell": {"a": 5.867, "b": 12.201, "c": 15.056}, "sites": [["Ba", "4i", 0, 0, 0.1463], ["Ba", "8l", 0, 0.2387, 0.3517], ["Ni", "2b", 0, 0.5, 0.5], ["Ni", "4f", 0.2525, 0.5, 0], ["Ni", "4g", 0, 0.2322, 0], ["Ni", "4j", 0.5, 0, 0.274], ["F", "4i", 0, 0, 0.4091], ["F", "4j", 0.5, 0, 0.1317], ["F", "4j", 0.5, 0, 0.4089], ["F", "8l", 0, 0.2204, 0.1289], ["F", "8n", 0.2507, 0.1121, 0], ["F", "8n", 0.2623, 0.3356, 0], ["F", "16o", 0.2351, 0.385, 0.2429]], "relaxed_in": "r²SCAN+U (U = 2.4 eV on Ni)", "starting_structure": "a guess, made by putting other elements into another crystal's structure, and relaxing or resizing it with learned potentials"}, "ground_state": {"method": "r²SCAN+U", "program": "our DFT code", "energy_above_hull_meV_per_atom": 0, "magnetic_order": "ferrimagnetic"}, "notes_on_the_results": {"notes": ["The highest energy at which Ba 5p holds most of the states is −9.72 eV, and the next band begins 3.70 eV above that."]}, "run_times": {"this_property": ["Our DFT code, r²SCAN+U single point with density of states, 2 runs (39 atoms, 5×5×5 k-mesh, 11×11×11 k-mesh for the density of states, spin-polarised): 6.1 to 9.0 min each on 16 vCPUs (AMD EPYC).", "Of these, the runs added for the analysis of the shells (methods run: r²SCAN+U) used 98 vCPU-minutes.", "Of these, the runs added for the analysis of the band edges (methods run: r²SCAN+U) used 2.4 vCPU-hours.", "A calculation may also rest on runs that weren't added for it."]}}